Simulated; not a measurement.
{"formula": "Ni5Ir4", "space_group": "I4/mmm", "property": "magnetic ground state among collinear orders", "method": {"name": "r²SCAN", "program": "dft", "known_error": "On metals of V to Ni other than oxides and halides in our tests, it told rightly whether a magnet has a net moment or is an antiferromagnet in 82 of 96, made strong magnets' net moments 14% too large on average, and gave moments to 13 of 22 that have no magnetic order. Its competing phases and elements may have used one too. Put on one zero, their energies agreed within 0.13 meV per atom in nine of ten, but about one magnetic run in fifty ended in another state."}, "notes": ["The moments are spins alone, and a site's is that within a sphere whose radius is about 0.4 of its atom's shortest bond.", "A label such as Ni1 counts that element's sites, in the structure's order.", "The values with spin–orbit coupling rest on a further run, with no atom moved and the spins started along c. All the others leave it out.", "Moments that are too large can reverse the polarisation's sign, as they do in iron.", "In our tests r²SCAN made most magnetic metals' net moments too large, a few by over half. A weak moment can be several times too large, and even a large one may not be real."], "caution": "Some of these results are doubtful; see the notes after them.", "structure": {"cell": {"a": 7.806, "c": 3.644}, "sites": [["Ni", "2a", 0, 0, 0], ["Ni", "8i", 0.3358, 0, 0], ["Ir", "8h", 0.334, 0.334, 0]], "relaxed_in": "r²SCAN", "starting_structure": "a calculated one from the Alexandria database"}, "values": {"magnetic_order": "ferromagnetic", "kind_of_order_is_decided_in_this_method": true, "net_moment_μB_per_formula_unit": 4.09, "magnetisation_T": 0.43, "site_moments_μB": {"Ni1": 0.31, "Ni2": 0.69, "Ir": 0.31}, "spin_polarisation_at_fermi_level_percent": -10, "with_spin_orbit": {"sizes_of_spin_moments_μB": {"Ni": {"from": 0.23, "to": 0.64}, "Ir": 0.28}, "net_spin_moment_μB_per_formula_unit": 3.68}, "without_it_on_the_same_k_points": {"sizes_of_spin_moments_μB": {"Ni": {"from": 0.23, "to": 0.67}, "Ir": 0.31}, "net_spin_moment_μB_per_formula_unit": 3.94}, "list_of_orders": [{"order": "parallel spins", "energy_meV_per_magnetic_atom": 0}, {"order": "spins opposed in 3/5 of the Ni2–Ni2 pairs at 2.57 Å (0.4 μB on only 4/5 of the Ni and 0.3 μB on only half of the Ir)", "energy_meV_per_magnetic_atom": 37}, {"order": "no moments", "energy_meV_per_magnetic_atom": 44}, {"order": "spins opposed in 2/5 of the Ni2–Ni2 pairs at 2.57 Å (0.3 μB on only 4/5 of the Ni and no moment on Ir)", "energy_meV_per_magnetic_atom": 47}]}, "ground_state": {"method": "r²SCAN", "program": "dft", "energy_above_hull_meV_per_atom": 34}, "notes_on_the_results": {"notes": ["By their coarse meshes of k-points, the list's energies can be several meV off.", "The polarisation is averaged over about 0.1 eV, and is negative since it favours the minority spin.", "This is the lowest state found from 12 collinear starts. The list's distances and energies, per magnetic atom, are from rougher runs with fewer k-points, on the structure relaxed from parallel spins. With the two compared states relaxed and with the full k-points, the best other state lies 37 meV per magnetic atom higher. The atoms that count as magnetic here are 4/5 of the Ni."]}}